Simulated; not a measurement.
{"material": "amorphous SiO₂/largely crystalline HfO₂ with an oxide layer of Mg, at 10.9×10¹⁴ cations/cm²", "family": "thinner and thicker dipole layers between amorphous silica and largely crystalline hafnia", "design": {"dopant": "Mg", "codopant": null, "share": 50, "cations": 12}, "added_cations_1e14_per_cm2": {"Mg": 10.88}, "method": "Learned potentials made this structure. NEP89 quenched the two films, and PET-MAD relaxed them, and then, with every mass set to 25 u, melted the middle of the stack at 5000 K, held it at 3200 K for 4.5 ps, cooled it to 1400 K in 9 ps and then to 100 K, and relaxed it. r²SCAN at 500 eV (PAW, Γ point, dipole correction) then relaxed it for up to 12 steps, towards 0.12 eV/Å. Atoms tagged 0 stayed where the potentials put them, and those tagged 2 moved as one body. The undoped stacks' and crystalline oxides' values were calculated beforehand in the DFT code, with the same PAW files. A threshold shift is the vacuum step of a blank, which is the same stack with a layer of HfO₂, less this stack's. The blank's layer has as many cations as this one. What HSE06 adds to the blank is taken from a blank with eight. No cell was tested for whether bonds still join the silica to the hafnia.", "check_against_measurements": "At this dose the method failed its check. With La, Al and Y, mean shifts from the blank were 0.37 V off, where predicting no shift gives 0.29, though the three came out in the measured order. From the stack with no layer, which wasn't the check's zero, they were 0.20 V off. The measured values were interpolated or scaled from other doses, and the other elements and quantities are unchecked at this one. Measured with Mg alone, in other stacks: −0.2 V (Ritzenthaler et al., ICICDT 2015) and −0.5 V (Sato et al., VLSI Symposium 2008), both at unknown doses.", "limits": "There is no silicon channel, gate metal or fixed charge, and the layer was put at the interface by hand. The potentials have no explicit long-range electrostatics. PET-MAD's energies favour large dipoles more than r²SCAN's do, so it probably exaggerates differences between layers. The slab's free faces can set its gap. The melt's height is fixed by an assumed volume for each oxide, which the added thickness mostly repeats.", "note": "This is one small glass. Its step scatters from glass to glass by 0.6 to 1.2 V, depending on the layer, so only the mean of many is a prediction. A state's shares are as the DFT code divides it among the atoms, and another division would give other shares.", "zero_of_the_shifts": "The blank only adds HfO₂ to HfO₂, which should shift nothing, yet its vacuum step lies 0.41 ± 0.05 V from that of the stack with no layer, for an unknown cause. So the zero of these shifts is unsure by about that much, and those from the blank were mostly more negative than the measured ones.", "threshold_shift_of_all_cells_V": {"mean": -0.498, "standard_error": 0.091, "cells": 128, "mean_from_the_stack_with_no_layer": -0.088}, "r2SCAN": {"vacuum_step_hafnia_less_silica_eV": -1.806, "slab_gap_eV": 3.917, "highest_filled_state_shares": {"O": 0.95, "Si": 0.01, "Hf": 0.02, "Mg": 0.02}, "lowest_empty_state_shares": {"O": 0.39, "Si": 0.0, "Hf": 0.61, "Mg": 0.0}, "threshold_shift_V": 0.549, "largest_force_left_eV_per_angstrom": 0.047, "dopants": {"Mg": {"effective_coordination_number": 4.12, "oxygen_bond_angstrom": 2.023, "share_of_its_oxygens_on_Si": 0.54, "share_of_its_oxygens_on_Hf": 0.51}}, "Si_O_Si_bridges": 39, "oxygens_on_one_Si": 19, "O_O_bonds": 0}, "HSE06_on_that_structure": {"vacuum_step_hafnia_less_silica_eV": -1.953, "slab_gap_eV": 4.981}, "structure_from_the_learned_potentials": {"cell_angstrom": [10.5, 10.5, 29.0], "elements": "O Si Si O O Si Si O O Si O O Si O O O O O Si O O O O O O O O O Si O O Si O O O Si Si O O O Si O O O Si O O Si O O Si Si Si O Si O O O O Si O O Si Si Si O Si Si O O O O Hf Hf O Hf Hf O O O Hf Hf O O O O O O O O O O Hf O O O Hf Hf Hf O O O O O O Hf O Hf O O O O O O O O O Hf Hf Hf O O O Hf O O O Hf O O Hf Hf Hf O O Hf O O Hf O O Hf O Hf Mg O Mg Mg O O Mg O O Mg O Mg Mg O Mg O Mg O Mg Mg O O Mg O", "tags": "100010111110100100110000101010101110111100001000010111000110101000100110121112112212122212122221121221112221121211222221211111121211212222111122111111111111111111111111", "positions_angstrom": [[10.298, 0.025, 10.19], [2.773, 7.508, 6.269], [5.548, 6.995, 7.073], [3.584, 1.217, 8.014], [2.578, 1.35, 10.747], [3.217, 6.475, 8.78], [0.146, 4.697, 10.62], [3.554, 5.472, 13.588], [4.191, 10.026, 10.082], [7.276, 0.318, 11.583], [8.597, 2.396, 9.391], [2.497, 7.604, 7.869], [3.402, 3.945, 14.103], [8.548, 8.969, 6.111], [0.393, 4.509, 6.848], [2.089, 8.142, 12.368], [6.854, 7.806, 7.585], [10.115, 5.268, 9.211], [3.882, 1.007, 9.642], [6.025, 0.447, 12.626], [9.142, 8.653, 8.682], [6.147, 5.694, 6.312], [2.276, 0.732, 5.882], [8.913, 0.657, 7.648], [2.382, 7.308, 15.916], [10.33, 0.14, 5.504], [2.485, 3.853, 15.505], [8.212, 4.478, 7.555], [2.252, 1.618, 12.363], [4.796, 1.503, 5.732], [9.333, 4.048, 11.429], [2.027, 4.667, 6.802], [2.953, 6.835, 10.352], [8.024, 9.479, 12.061], [4.943, 2.169, 10.015], [0.05, 9.358, 9.102], [5.392, 3.716, 9.796], [1.133, 3.523, 10.334], [4.911, 7.817, 12.544], [6.975, 8.963, 15.19], [6.69, 4.342, 7.012], [7.545, 0.778, 5.388], [4.416, 7.71, 6.117], [2.776, 3.269, 6.392], [8.207, 3.054, 10.846], [5.593, 3.934, 8.155], [2.401, 5.958, 5.834], [9.656, 5.201, 7.663], [9.346, 6.672, 7.052], [8.185, 1.73, 11.843], [8.824, 0.057, 6.116], [1.195, 3.412, 16.412], [1.548, 7.318, 11.096], [0.797, 8.225, 10.006], [1.202, 10.078, 6.209], [2.55, 5.073, 8.29], [4.798, 6.534, 8.434], [0.69, 5.99, 11.469], [4.468, 4.76, 10.5], [6.364, 1.635, 6.145], [6.819, 3.799, 10.638], [6.475, 1.238, 7.727], [1.235, 8.442, 16.337], [3.366, 1.736, 6.499], [7.773, 1.135, 8.711], [0.888, 9.844, 7.8], [3.039, 10.317, 14.828], [8.456, 7.984, 7.377], [6.737, 3.186, 5.9], [1.077, 4.594, 17.627], [7.173, 0.295, 9.953], [1.851, 8.677, 5.616], [4.346, 3.409, 19.524], [4.612, 2.197, 23.186], [7.975, 2.802, 14.346], [8.379, 3.339, 19.558], [1.136, 8.5, 19.456], [2.86, 1.048, 23.61], [4.642, 9.73, 17.797], [6.312, 9.864, 19.909], [2.858, 10.114, 22.083], [6.364, 10.113, 22.081], [8.909, 4.113, 17.779], [4.611, 3.45, 21.604], [9.102, 1.024, 16.703], [6.363, 8.74, 23.551], [9.861, 8.739, 23.562], [8.122, 8.702, 21.6], [9.906, 9.787, 19.881], [2.859, 6.301, 23.612], [7.548, 1.734, 18.848], [4.611, 0.725, 21.796], [9.859, 4.859, 22.087], [8.111, 5.978, 21.792], [6.362, 1.048, 23.609], [1.536, 9.585, 17.65], [8.021, 8.298, 19.487], [4.611, 7.447, 23.183], [8.757, 9.777, 15.674], [1.103, 8.701, 21.6], [8.113, 3.452, 21.603], [2.869, 9.884, 19.861], [1.636, 9.572, 15.1], [6.371, 4.356, 19.749], [1.11, 0.728, 21.794], [2.858, 4.86, 22.09], [4.61, 5.975, 21.797], [1.174, 3.283, 19.432], [4.963, 7.128, 17.449], [6.362, 3.489, 23.557], [4.756, 1.865, 18.21], [8.113, 0.728, 21.791], [8.059, 6.683, 17.969], [2.757, 4.572, 20.005], [1.11, 3.45, 21.607], [2.857, 8.74, 23.551], [6.361, 6.3, 23.61], [8.113, 2.195, 23.185], [6.361, 4.861, 22.086], [6.211, 5.669, 18.027], [4.612, 8.7, 21.6], [9.407, 0.152, 14.067], [2.908, 7.348, 19.356], [6.331, 0.449, 17.984], [9.829, 7.302, 19.759], [10.029, 2.146, 19.599], [10.011, 4.708, 19.957], [8.113, 7.447, 23.182], [3.001, 0.426, 13.239], [9.857, 3.487, 23.561], [8.172, 2.82, 16.261], [2.938, 0.648, 18.07], [1.108, 7.448, 23.184], [6.267, 7.217, 19.701], [9.858, 6.296, 23.612], [9.861, 10.109, 22.085], [9.861, 1.044, 23.612], [1.108, 5.976, 21.796], [4.6, 8.392, 19.438], [4.308, 4.589, 17.895], [7.883, 9.549, 17.861], [9.91, 5.933, 18.269], [2.861, 3.49, 23.562], [1.11, 2.194, 23.189], [4.378, 6.087, 11.82], [2.756, 2.034, 19.658], [6.336, 8.955, 13.314], [9.361, 0.608, 18.591], [4.781, 3.195, 14.509], [0.629, 1.443, 12.399], [6.223, 1.914, 14.039], [3.349, 0.883, 16.001], [10.121, 8.398, 15.989], [3.161, 7.434, 14.047], [10.378, 3.163, 15.516], [4.982, 3.025, 16.469], [9.913, 10.184, 12.232], [1.529, 2.199, 17.5], [9.748, 2.094, 13.812], [2.659, 3.047, 12.956], [2.892, 6.214, 17.61], [0.862, 7.254, 17.783], [0.621, 1.742, 10.268], [3.803, 9.258, 11.796], [6.459, 1.465, 16.178], [4.179, 9.166, 14.699], [5.287, 8.573, 16.168], [6.619, 4.19, 16.714]]}, "structure_after_r2SCAN": {"cell_angstrom": [10.5, 10.5, 29.0], "elements": "O Si Si O O Si Si O O Si O O Si O O O O O Si O O O O O O O O O Si O O Si O O O Si Si O O O Si O O O Si O O Si O O Si Si Si O Si O O O O Si O O Si Si Si O Si Si O O O O Hf Hf O Hf Hf O O O Hf Hf O O O O O O O O O O Hf O O O Hf Hf Hf O O O O O O Hf O Hf O O O O O O O O O Hf Hf Hf O O O Hf O O O Hf O O Hf Hf Hf O O Hf O O Hf O O Hf O Hf Mg O Mg Mg O O Mg O O Mg O Mg Mg O Mg O Mg O Mg Mg O O Mg O", "tags": "100010111110100100110000101010101110111100001000010111000110101000100110121112112212122212122221121221112221121211222221211111121211212222111122111111111111111111111111", "positions_angstrom": [[10.306, 0.064, 10.134], [2.773, 7.508, 6.269], [5.548, 6.995, 7.073], [3.584, 1.217, 8.014], [2.594, 1.396, 10.566], [3.217, 6.475, 8.78], [0.17, 4.719, 10.616], [3.645, 5.536, 13.399], [4.248, 10.024, 10.045], [7.374, 0.292, 11.521], [8.586, 2.417, 9.359], [2.497, 7.604, 7.869], [3.499, 4.002, 13.862], [8.548, 8.969, 6.111], [0.393, 4.509, 6.848], [2.162, 8.196, 12.32], [6.854, 7.806, 7.585], [10.115, 5.268, 9.211], [3.937, 0.997, 9.598], [6.106, 0.398, 12.528], [9.142, 8.653, 8.682], [6.147, 5.694, 6.312], [2.276, 0.732, 5.882], [8.913, 0.657, 7.648], [2.513, 7.458, 15.662], [10.33, 0.14, 5.504], [2.613, 3.923, 15.271], [8.212, 4.478, 7.555], [2.289, 1.708, 12.161], [4.796, 1.503, 5.732], [9.361, 4.05, 11.418], [2.027, 4.667, 6.802], [2.967, 6.84, 10.34], [8.16, 9.467, 11.974], [5.017, 2.137, 10.008], [0.05, 9.358, 9.102], [5.407, 3.698, 9.783], [1.157, 3.549, 10.319], [5.032, 7.822, 12.422], [7.082, 9.056, 15.011], [6.69, 4.342, 7.012], [7.545, 0.778, 5.388], [4.416, 7.71, 6.117], [2.776, 3.269, 6.392], [8.217, 3.082, 10.815], [5.593, 3.934, 8.155], [2.401, 5.958, 5.834], [9.656, 5.201, 7.663], [9.346, 6.672, 7.052], [8.214, 1.734, 11.772], [8.824, 0.057, 6.116], [1.292, 3.528, 16.137], [1.582, 7.343, 11.092], [0.796, 8.244, 10.024], [1.202, 10.078, 6.209], [2.55, 5.073, 8.29], [4.798, 6.534, 8.434], [0.712, 6.016, 11.463], [4.448, 4.721, 10.459], [6.364, 1.635, 6.145], [6.832, 3.84, 10.629], [6.475, 1.238, 7.727], [1.355, 8.577, 16.075], [3.366, 1.736, 6.499], [7.773, 1.135, 8.711], [0.888, 9.844, 7.8], [3.105, 10.43, 14.575], [8.456, 7.984, 7.377], [6.737, 3.186, 5.9], [1.178, 4.727, 17.32], [7.215, 0.242, 9.911], [1.851, 8.677, 5.616], [4.474, 3.592, 19.207], [4.757, 2.394, 22.864], [8.056, 2.975, 14.084], [8.507, 3.545, 19.242], [1.282, 8.667, 19.163], [3.006, 1.245, 23.288], [4.774, 9.903, 17.5], [6.44, 10.06, 19.606], [3.003, 10.311, 21.761], [6.509, 10.31, 21.759], [9.038, 4.307, 17.466], [4.756, 3.647, 21.283], [9.218, 1.186, 16.436], [6.508, 8.937, 23.229], [10.006, 8.936, 23.241], [8.267, 8.899, 21.278], [10.059, 9.98, 19.58], [3.004, 6.498, 23.29], [7.665, 1.949, 18.534], [4.756, 0.922, 21.474], [10.004, 5.056, 21.765], [8.256, 6.174, 21.47], [6.507, 1.245, 23.288], [1.676, 9.725, 17.367], [8.161, 8.47, 19.183], [4.756, 7.644, 22.861], [8.856, 9.889, 15.48], [1.248, 8.898, 21.278], [8.258, 3.649, 21.281], [3.009, 10.075, 19.561], [1.689, 9.712, 14.845], [6.506, 4.56, 19.438], [1.255, 0.925, 21.472], [3.003, 5.058, 21.768], [4.755, 6.172, 21.475], [1.302, 3.457, 19.13], [5.07, 7.292, 17.177], [6.508, 3.686, 23.236], [4.886, 2.034, 17.914], [8.258, 0.925, 21.469], [8.184, 6.866, 17.666], [2.89, 4.761, 19.678], [1.255, 3.647, 21.285], [3.002, 8.937, 23.229], [6.506, 6.496, 23.288], [8.258, 2.392, 22.863], [6.506, 5.058, 21.765], [6.354, 5.852, 17.721], [4.757, 8.897, 21.278], [9.464, 0.29, 13.892], [3.061, 7.531, 19.103], [6.456, 0.635, 17.697], [9.962, 7.489, 19.438], [10.141, 2.349, 19.326], [10.139, 4.911, 19.64], [8.258, 7.644, 22.861], [3.075, 0.524, 13.004], [10.002, 3.684, 23.239], [8.313, 2.984, 15.977], [3.059, 0.818, 17.777], [1.253, 7.645, 22.862], [6.406, 7.402, 19.405], [10.003, 6.493, 23.29], [10.006, 10.306, 21.763], [10.006, 1.241, 23.29], [1.254, 6.173, 21.474], [4.743, 8.575, 19.142], [4.439, 4.753, 17.578], [8.029, 9.738, 17.593], [10.04, 6.118, 17.946], [3.006, 3.687, 23.24], [1.255, 2.391, 22.867], [4.492, 6.125, 11.68], [2.891, 2.227, 19.35], [6.505, 8.907, 13.139], [9.494, 0.812, 18.319], [4.892, 3.266, 14.224], [0.685, 1.499, 12.238], [6.344, 1.971, 13.823], [3.427, 1.005, 15.731], [10.227, 8.495, 15.78], [3.316, 7.472, 13.857], [10.48, 3.308, 15.232], [5.133, 3.219, 16.183], [10.047, 10.208, 12.135], [1.598, 2.316, 17.227], [9.812, 2.227, 13.547], [2.713, 3.13, 12.74], [3.041, 6.383, 17.35], [1.052, 7.384, 17.528], [0.639, 1.778, 10.08], [3.927, 9.332, 11.787], [6.585, 1.61, 15.894], [4.24, 9.281, 14.437], [5.358, 8.746, 15.912], [6.751, 4.372, 16.414]]}, "run_times": ["melt and quench of 2 cells with the learned potential PET-MAD, 64 runs (168 atoms): 2,048 to 5,435 s each on 4 vCPUs (AMD EPYC, Intel Xeon).", "r²SCAN relaxation, 128 runs (168 atoms): 111 to 1,016 s each on 16 vCPUs (AMD EPYC, Intel Xeon).", "HSE06 single point, 4 runs (168 atoms): 385 to 671 s each on 16 vCPUs (AMD EPYC, Intel Xeon)."]}